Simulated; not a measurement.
{"formula": "Sc2HfCo9", "space_group": "R-3m", "property": "orbital make-up of the electronic states", "method": {"name": "r²SCAN, with Löwdin's projections of the states", "program": "our DFT code", "known_error": "In our tests on 61 crystals, our DFT code and VASP agreed within 0.05 eV on a centre and 1 point on a share nine times in ten, but another choice of orbitals often changes a share by 10 to 60% of itself, and typically moves a centre by 0.1 eV, or by 0.3 for an early metal's d and 0.7 for a metal's p."}, "notes": ["Our DFT code projects the states on free atoms' orbitals, made orthogonal by Löwdin's method, and our own script averages over energy, so counts and shares are approximate.", "A shell's centre is the mean energy of the middle 80% of its filled states, over all its element's atoms, and its marks are the means around their 10% and 90% points. Its count includes its share of the bonds, so a formally empty shell has one too.", "Energies are from the Fermi level, and states are counted down to −12 eV, or −17 for Sc 3d and Hf 5d. A shell may have gaps between its marks, so its centre is a mean and needn't be a level. Weight in a distant band can pull a mark far out, and the centre too.", "Densities of states are of both spins, and are converged to about 5%, except beside narrow peaks and in dips. Those at the Fermi level are averaged over about 0.1 eV, so beside a steep edge they take in its tail.", "The rest of the states lies in shells that aren't named, such as most elements' outer s, or in no orbital, as between the atoms. Most metals' empty p shells aren't projected on, so their neighbours' counts and shares take in part of that weight.", "The d shell of Sc is wide enough to take in part of the neighbours' states, so its weight in the filled states and at the Fermi level can be too high.", "These states are calculated without spin–orbit coupling, which would split Hf 5d.", "The remaining notes are on the crystal's structure and ground state.", "r²SCAN puts the magnetic metals Cr, Fe and Co too low in energy beside many of their compounds, so one that has been made can seem unstable, most of all where that element is among its competing phases.", "r²SCAN can give a metal moments that are too large, or that the real one lacks, and can choose the wrong order."], "values": {"filled_shells": {"Sc 3d": {"electrons_per_atom": 2.0, "centre_eV": -2.31, "lower_mark_eV": -4.6, "upper_mark_eV": -0.6}, "Hf 5d": {"electrons_per_atom": 3.1, "centre_eV": -2.8, "lower_mark_eV": -5.2, "upper_mark_eV": -0.5}, "Co 3d": {"electrons_per_atom": 7.8, "centre_eV": -2.72, "lower_mark_eV": -4.5, "upper_mark_eV": -1.0}}, "states_at_the_fermi_level_per_eV_per_atom": 1.14, "mean_states_per_eV_per_atom_in_ranges_from_the_fermi_level": {"−1.5 to 0 eV": 0.87, "−0.3 to 0 eV": 1.02, "0 to 0.3 eV": 1.09, "0 to 1.5 eV": 1.03}, "shares_at_the_fermi_level_percent": {"Co 3d": 79, "Sc 3d": 7, "Hf 5d": 5, "the rest": 9}, "states_at_the_fermi_level_per_eV_per_atom_of_its_element": {"Sc 3d": 0.46, "Hf 5d": 0.73, "Co 3d": 1.2}}, "structure": {"cell": {"a": 4.801, "c": 23.702}, "sites": [["Sc", "6c", 0, 0, 0.1417], ["Hf", "3a", 0, 0, 0], ["Co", "3b", 0, 0, 0.5], ["Co", "6c", 0, 0, 0.3325], ["Co", "18h", 0.1665, 0.8335, 0.2504]], "relaxed_in": "r²SCAN", "starting_structure": "a calculated one from the Alexandria database"}, "ground_state": {"method": "r²SCAN", "program": "our DFT code", "energy_above_hull_meV_per_atom": 39, "magnetic_order": "ferromagnetic"}, "notes_on_the_results": {"notes": ["Within 1.5 eV of the Fermi level the density of states, per eV and atom and averaged over about 0.1 eV, is highest (1.45) at the lower end of that range. Within 1.5 eV of the Fermi level it is lowest (0.53) at −0.55 eV."]}, "run_times": {"this_property": ["Our DFT code, r²SCAN single point with density of states (12 atoms, 9×9×9 k-mesh, 16×16×16 k-mesh for the density of states, spin-polarised): 2.2 min on 16 vCPUs (AMD EPYC)."]}}